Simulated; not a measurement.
{"formula": "ZrNi2Ga2", "space_group": "P4/nmm", "property": "optical response and colour of a metal", "method": {"name": "r²SCAN", "program": "dft", "known_error": "In our tests on 21 metals, its reflectance near 633 nm missed the measured one by 4 percentage points in the median, but by 19 to 28 in copper, TiN and AuAl₂, and in an earlier test by 38 in VN."}, "notes": ["The spectrum is that of independent particles, without local fields or spin–orbit coupling. The free electrons' damping isn't calculated, but taken as 0.1 eV. The transitions between bands are smeared by 0.1 eV, and their lifetimes, which would smooth peaks and dips, are left out.", "A reflectance is a flat surface's at normal incidence, and the colour is that of its mirror reflection in daylight. They and ε are means over polarisations. The film is free-standing and has that mean ε, and the sunlight is AM1.5G. The sphere is far smaller than the wavelength, and a value for a range is a mean over photon energy. The dip is the lowest clear local minimum from 390 to 750 nm, and its place is only rough.", "These are the figures of the magnetic order that is given, and can change much with that order. The plasma energy and colour can be far off if the moments are false.", "The lowest plasmon is taken as the first energy at which ε₁ rises through zero with an ε₂ under 2, or under 5 if that zero is sharp. The strongest peak of energy loss can lie far higher. Over 8 eV ε₁ often grazes zero, so the plasmon can be many eV wide, and another zero could have counted. Its energy hasn't been tested against measurement."], "caution": "The crystal's structure or ground state is in some doubt; see the notes after the results.", "values": {"unscreened_plasma_energy_of_free_electrons_eV": 4.04, "least_unscreened_plasma_energy_over_polarisations_eV": 2.61, "polarisation_of_plasmon_and_onset": "across c", "lowest_plasmon_eV": 16.39, "interband_onset_eV": null, "reflectance_percent": {"450 nm": 40, "550 nm": 46, "633 nm": 52, "650 nm": 53}, "permittivity_at_633_nm": {"ε1": -1.9, "ε2": 15}, "dip_in_reflectance": {"wavelength_nm": 450, "reflectance_percent": 40}, "interband_ε2": {"0.5 eV": 93, "0.75 eV": 55, "1 eV": 32, "1.25 eV": 23, "1.5 eV": 17, "2 eV": 15, "3 eV": 14, "5 eV": 8.2}, "plasmonic_quality_−ε1/ε2_at_633_nm": 0.13, "colour_CIELAB": {"L*": 74, "a*": 3, "b*": 7, "C*": 7}, "sunlight_absorbed_by_an_opaque_piece_percent": 42, "daylight_through_a_10_nm_film_percent": 32, "width_of_hyperbolic_range_eV": 0.0, "absorption_of_a_small_sphere_in_water_um2_per_um3": {"400 to 700 nm": 17, "700 to 1350 nm": 6.4}, "mean_interband_ε2_from_800_to_2500_nm": 39}, "structure": {"origin_choice": 2, "cell": {"a": 3.835, "c": 10.016}, "sites": [["Zr", "2c", 0.25, 0.25, 0.2599], ["Ni", "2a", 0.75, 0.25, 0], ["Ni", "2c", 0.25, 0.25, 0.6396], ["Ga", "2b", 0.75, 0.25, 0.5], ["Ga", "2c", 0.25, 0.25, 0.8652]], "relaxed_in": "r²SCAN", "starting_structure": "a calculated one from the Alexandria database"}, "ground_state": {"method": "r²SCAN", "program": "dft", "energy_above_hull_meV_per_atom": 89, "magnetic_order": "ferromagnetic", "kind_of_order_is_decided_in_this_method": false}, "notes_on_the_results": {"notes": ["The free electrons' plasma energy is 4.04 eV (4.6 across c and 2.6 along c). The plasmon is given for light polarised across c, where the crystal conducts best. That polarisation's ε₁ first rises through zero at 2.26 eV, but with an ε₂ of 12 that is too damped to count as a plasmon. The lowest zero that is sharp, or has little loss, is the plasmon at 16.39 eV.", "Up to 8 eV, the mean ε₂ of the transitions between bands has local peaks of 15 at 3.4 eV and 9.1 at 6.3 eV. For light polarised across c, the ε₂ of the transitions between bands is already over 1 at 0.3 eV, the lowest energy that is looked at, so no onset is given. A clear window, in which it stays under 1 just above the plasmon, is looked for only where the plasmon lies under 5 eV.", "At 633 nm, by axis, ε is −3.6 + 15i across c and 1.4 + 16i along c. Depending on the polarisation, it reflects 54% across c and 48% along c, a contrast of 6 points.", "The absorption of a small sphere of it in water has no strong, clear peak between 0.5 and 5 eV, but rises to 61 μm² per μm³ by 5 eV. The sphere's plasmon needs ε₁ near −3.5 and a small ε₂.", "From 5.21 eV to 6.26 eV, ε₁ is negative for one polarisation and positive for another, and that is the widest of several such stretches. But to count as hyperbolic it has to be larger in size than ε₂ in both, and no such range is 0.05 eV wide. Within that stretch it comes nearest at 6.00 eV, where ε is 1.6 + 7.9i across c and −1.7 + 7.0i along c.", "The remaining notes are on the crystal's structure and ground state.", "The magnetic order is undecided, since the lowest states are too close to rank with confidence. DFT often gives a metal weak moments that the real one lacks, so this one's may not be real."]}, "run_times": {"this_property": ["r²SCAN single point with independent-particle optics (10 atoms, 648 k-points, 324-point k-mesh for the optics, 154 bands, k·p interpolation between the k-points, spin-polarised): 87 s on 16 vCPUs (Intel Xeon)."]}}